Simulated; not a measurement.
{"formula": "Ba2PmMoO6", "space_group": "C2/m", "property": "magnetic ground state among collinear orders", "method": {"name": "r²SCAN+U (U = 2.7 eV on Mo)", "program": "our DFT code", "known_error": "On oxides and halides with a U in our tests, it told rightly whether a magnet has a net moment or is an antiferromagnet in 158 of 184, missed measured ordered moments by 0.3 μB on average, and gave an order to 10 of 11 that really have none. Its competing phases and elements may have used any of our builds. Put on one zero, their energies agreed within 0.13 meV per atom in nine of ten, but about one magnetic run in fifty ended in another state."}, "notes": ["The moments are spins alone, and a site's is that within a sphere whose radius is about 0.4 of its atom's shortest bond. That holds only a third to three quarters of a 4d or 5d ion's spin.", "Pm is calculated as trivalent, with its 4f electrons held in the core, so their moment and levels are left out. Its PAW file is pslibrary's, regenerated with an added f projector that was set by agreement with VASP.", "The gap in r²SCAN+U may be too narrow, but a U on Mo or W can also open a gap in a crystal that is really a metal.", "A U can give moments to a compound with one d electron that really has none, as it does the metal SrVO₃, and VO₂, whose ions really pair."], "caution": "Some of these results are doubtful; see the notes after them.", "values": {"magnetic_order_without_4f_moments": "antiferromagnetic", "kind_of_order_is_decided_in_this_method": true, "net_moment_without_4f_moments_μB_per_formula_unit": 0.0, "site_moments_without_4f_moments_μB": {"Mo": [0.52, -0.52]}, "list_of_orders": [{"order": "the ground state's order (spins opposed in all of the Mo–Mo pairs at 5.97 Å, all at 5.99 Å and none at 6.03 Å)", "energy_meV_per_magnetic_atom": -12.0}, {"order": "spins opposed in none of the Mo–Mo pairs at 5.97 Å, none at 5.99 Å and all at 6.03 Å", "energy_meV_per_magnetic_atom": -10.7}, {"order": "spins opposed in all of the Mo–Mo pairs at 5.97 Å, none at 5.99 Å and half at 6.03 Å", "energy_meV_per_magnetic_atom": -6.2}, {"order": "spins opposed in none of the Mo–Mo pairs at 5.97 Å, all at 5.99 Å and half at 6.03 Å", "energy_meV_per_magnetic_atom": -5.8}, {"order": "parallel spins", "energy_meV_per_magnetic_atom": 0}]}, "structure": {"cell": {"a": 8.384, "b": 8.661, "c": 5.978, "beta": 134.43}, "sites": [["Ba", "4g", 0, 0.2521, 0], ["Pm", "2c", 0, 0, 0.5], ["Mo", "2d", 0, 0.5, 0.5], ["O", "4h", 0, 0.2666, 0.5], ["O", "4i", 0.235, 0, 0.419], ["O", "4i", 0.3084, 0, 0.0346]], "relaxed_in": "r²SCAN+U (U = 2.7 eV on Mo)", "starting_structure": "a calculated one, made by putting other elements into a structure from the Materials Project or the Crystallography Open Database and relaxing it with the learned potential PET-OMat"}, "ground_state": {"method": "r²SCAN+U", "program": "our DFT code", "energy_above_hull_meV_per_atom": 0}, "notes_on_the_results": {"notes": ["By their coarse meshes of k-points, the list's energies can be several meV off.", "Spins are opposed in all of the Mo–Mo pairs at 5.98 Å and in none at 6.03 Å. The spins form alternating (001) layers, 4.3 Å apart.", "This is the lowest state found from seven collinear starts. The list's distances and energies, per Mo, are from rougher runs with fewer k-points, on the structure relaxed from parallel spins. With the two compared states relaxed and with the full k-points, this state lies 12.5 meV per Mo below parallel spins. The list leaves out further states, from +1.1 up.", "The electrons with a U may settle in several states, and this is the lowest that a search found in this cell."]}}